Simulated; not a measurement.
{"formula": "Na3AcBi2S6", "space_group": "C2/m", "property": "Bader charges", "method": {"name": "r²SCAN+rVV10, with Bader's analysis of the density", "program": "our DFT code", "known_error": "In our tests on over 100 crystals, our DFT code's and VASP's mean charges of an element differed by 0.01 e in the median, and by about 0.3 e at most, in perchlorates, where our DFT code's match a calculation with all the electrons."}, "notes": ["A Bader charge is not an oxidation state: in a salt it's usually smaller, and in an alloy it also counts how the atoms share the space.", "Our own script averages the atoms' charges, and gives any maximum of the density on a bond between two like atoms of a non-metal or metalloid to those atoms.", "The values leave out spin–orbit coupling.", "The remaining notes are on the crystal's structure and ground state.", "Without spin–orbit coupling, the gap in r²SCAN+rVV10 of a compound of Pb, Bi or Po can be far wider than the real one, as it is in PbTe and Bi₂Te₃.", "With spin–orbit coupling a gap in r²SCAN+rVV10 is usually too narrow, so it needn't be nearer the real one than the gap without."], "values": {"mean_charges_e": {"Na": 0.86, "Bi": 1.36, "Ac": 2.05, "S": -1.23}, "mean_basin_volumes_Å3": {"Na": 9.5, "Bi": 21.9, "Ac": 24.3, "S": 33.1}}, "structure": {"cell": {"a": 7.15, "b": 12.396, "c": 7.082, "beta": 109.65}, "sites": [["Na", "2a", 0, 0, 0], ["Na", "4g", 0, 0.3309, 0], ["Bi", "4h", 0, 0.1669, 0.5], ["Ac", "2d", 0, 0.5, 0.5], ["S", "4i", 0.2352, 0, 0.7451], ["S", "8j", 0.2465, 0.1736, 0.2585]], "relaxed_in": "r²SCAN+rVV10", "starting_structure": "a calculated one from the Alexandria database"}, "ground_state": {"method": "r²SCAN+rVV10", "program": "our DFT code", "energy_above_hull_meV_per_atom": 0, "magnetic_order": "none"}, "run_times": {"this_property": ["Our DFT code, r²SCAN+rVV10 single point with Bader charges (12 atoms, 135 k-points): 19 s on 16 vCPUs (Intel Xeon)."]}}